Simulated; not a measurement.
{"formula": "Cs2Cd2Te2S", "space_group": "C2/m", "property": "Bader charges", "method": {"name": "r²SCAN+rVV10, with Bader's analysis of the density", "program": "our DFT code", "known_error": "In our tests on over 100 crystals, our DFT code's and VASP's mean charges of an element differed by 0.01 e in the median, and by about 0.3 e at most, in perchlorates, where our DFT code's match a calculation with all the electrons."}, "notes": ["A Bader charge is not an oxidation state: in a salt it's usually smaller, and in an alloy it also counts how the atoms share the space.", "Our own script averages the atoms' charges, and gives any maximum of the density on a bond between two like atoms of a non-metal or metalloid to those atoms.", "The values leave out spin–orbit coupling.", "The remaining notes are on the crystal's structure and ground state.", "The gap in r²SCAN+rVV10 is typically 20 to 30% too narrow, by our tests.", "With spin–orbit coupling a gap in r²SCAN+rVV10 is usually too narrow, so it needn't be nearer the real one than the gap without."], "structure": {"cell": {"a": 14.638, "b": 4.642, "c": 8.9, "beta": 121.45}, "sites": [["Cs", "4i", 0.4448, 0, 0.6827], ["Cd", "4i", 0.188, 0, 0.0717], ["Te", "4i", 0.1898, 0, 0.7424], ["S", "2a", 0, 0, 0]], "relaxed_in": "r²SCAN+rVV10", "starting_structure": "a calculated one from the Alexandria database"}, "values": {"mean_charges_e": {"Cs": 0.78, "Cd": 0.67, "Te": -0.87, "S": -1.17}, "mean_basin_volumes_Å3": {"Cs": 39.8, "Cd": 22.6, "Te": 49.3, "S": 33.3}}, "ground_state": {"method": "r²SCAN+rVV10", "program": "our DFT code", "energy_above_hull_meV_per_atom": 8, "magnetic_order": "none"}, "run_times": {"this_property": ["Our DFT code, r²SCAN+rVV10 single point with Bader charges (7 atoms, 189 k-points): 36 s on 4 vCPUs (Intel Xeon)."]}}